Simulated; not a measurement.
{"material": "Sr(111) on Al-ended AlB₂(0001) (aluminium diboride structure)", "family": "metal films on ceramics with which they would react", "design": {"metal": "Sr(111)", "substrate": "AlB2(0001):Al"}, "interface": "Sr(111) on Al-ended AlB₂(0001) (aluminium diboride structure)", "metal_structure": "fcc", "model": "A clean film on a clean face, at 0 K. It is strained to a common cell with at least six of its atoms to a layer, and never to a smaller one or a multiple of that, even where the two lattices match, so it usually meets the face at many different sites. The work of adhesion is the work to part them, or twice the metal's surface energy if that is less. The contact angle follows from it by the Young–Dupré equation.", "method": "r²SCAN+rVV10 with PAW at 450 eV, in the DFT code. The learned potential PET-MAD searched for the face's reconstruction and the film's placing, and DFT relaxed the lowest that it found, with the ceramic's lower half held and the film's outer layers rigid. There is no dipole correction. The metal's surface energy is for the film's own strain, by r²SCAN+rVV10, with its own PAW datasets and a smooth cutoff centred on 300 eV. The crystal was strained in the plane as the film is, and its planes' spacing was relaxed. A slab of eight such planes, with one cell in the plane and so no room to reconstruct, was relaxed, and counted from that crystal. With no strain that method gives 0.43 J/m², against 0.43 at 450 eV in the DFT code. Each material's crystal, the ceramic's surface energy and an insulator's band edges were calculated once beforehand, and aren't among this design's timed runs. The crystals and edges are from the DFT code, and a surface energy whose method isn't given above is from the DFT code.", "check_against_measurements": {"summary": "This method failed its check. On 45 pairs that would react, changes in the work of adhesion were 1.3 J/m² from those of liquid drops, mostly read at second hand, where 0.45 was allowed and predicting none gives 0.94. Under half of the large changes had the right sign. The drops' works were divided by 0.78, for temperature. A real drop lies on the products of its reaction, while this film lies on the unreacted crystal. The angle was not scored, and the height and any barrier are unchecked.", "properties": {}}, "warnings": ["This face's ending names its highest atoms, or an ionic crystal's highest cation, which needn't make up its whole outer plane."], "caution": "Some of these results are doubtful; see the notes after them.", "work_of_adhesion_J_per_m2": 0.98, "work_to_part_J_per_m2": 1.74, "work_to_part_before_sides_relax_J_per_m2": 1.8, "work_to_part_by_PET_MAD_J_per_m2": 1.52, "given_back_as_sides_relax_J_per_m2": {"film": 0.01, "ceramic": 0.05}, "contact_angle_degrees": 0, "metal_surface_energy_J_per_m2": 0.49, "ceramic_surface_energy_mean_of_both_faces_J_per_m2": 1.58, "first_layer_above_highest_ceramic_atom_angstrom": 2.79, "first_layer_to_nearest_ceramic_atom": {"Sr–B": {"least_angstrom": 4.58, "mean_angstrom": 4.62, "film_atoms": 7, "film_atoms_near_the_least": 7, "near_means_within_angstrom": 0.35}, "Sr–Al": {"least_angstrom": 3.02, "mean_angstrom": 3.15, "film_atoms": 7, "film_atoms_near_the_least": 7, "near_means_within_angstrom": 0.35}}, "in_the_top_angstrom_of_a_cell_of_the_bare_face": "1 Al", "area_angstrom2": 100.9, "film_principal_strains": [-0.0489, -0.0489], "angle_as_laid_between_film_shortest_in_plane_bond_and_face_shortest_repeat_degrees": 5.2, "k_mesh": [3, 3, 1], "crystals": ["AlB₂ is indexed in P6/mmm, with a = 2.994 Å, c = 3.259 Å, as DFT relaxed it. It started from the Materials Project's entry mp-944, which PET-MAD relaxed first."], "structure_relaxed_by_PET_MAD": {"cell_angstrom": [[-10.477, 2.592, 0.0], [2.994, -10.37, 0.0], [0.0, 0.0, 32.691]], "elements": ["B", "B", "B", "B", "B", "B", "B", "B", "B", "B", "B", "B", "B", "B", "B", "B", "B", "B", "B", "B", "B", "B", "B", "B", "B", "B", "Al", "Al", "Al", "Al", "Al", "Al", "Al", "Al", "Al", "Al", "Al", "Al", "Al", "B", "B", "B", "B", "B", "B", "B", "B", "B", "B", "B", "B", "B", "B", "B", "B", "B", "B", "B", "B", "B", "B", "B", "B", "B", "B", "Al", "Al", "Al", "Al", "Al", "Al", "Al", "Al", "Al", "Al", "Al", "Al", "Al", "B", "B", "B", "B", "B", "B", "B", "B", "B", "B", "B", "B", "B", "B", "B", "B", "B", "B", "B", "B", "B", "B", "B", "B", "B", "B", "Al", "Al", "Al", "Al", "Al", "Al", "Al", "Al", "Al", "Al", "Al", "Al", "Al", "Sr", "Sr", "Sr", "Sr", "Sr", "Sr", "Sr", "Sr", "Sr", "Sr", "Sr", "Sr", "Sr", "Sr", "Sr", "Sr", "Sr", "Sr", "Sr", "Sr", "Sr", "Sr", "Sr", "Sr", "Sr", "Sr", "Sr", "Sr"], "positions_angstrom": [[-2.985, -6.916, 5.5], [-4.482, -4.324, 5.5], [-5.979, -1.732, 5.5], [-7.476, 0.861, 5.5], [0.008, -6.916, 5.5], [-1.488, -4.324, 5.5], [-2.985, -1.732, 5.5], [-4.482, 0.861, 5.5], [-7.476, -4.324, 5.5], [-8.972, -1.732, 5.5], [0.008, -1.732, 5.5], [1.505, -9.509, 5.5], [-5.979, -6.916, 5.5], [-4.482, -6.052, 5.5], [-5.979, -3.46, 5.5], [-7.476, -0.868, 5.5], [-8.972, 1.725, 5.5], [-1.489, -6.052, 5.5], [-2.985, -3.46, 5.5], [-4.482, -0.868, 5.5], [-2.985, -8.645, 5.5], [1.505, -6.052, 5.5], [0.008, -3.46, 5.5], [-1.489, -0.868, 5.5], [0.008, -8.645, 5.5], [-7.476, -6.052, 5.5], [-4.482, -7.78, 6.964], [-5.978, -5.187, 6.964], [-7.475, -2.595, 6.964], [-8.972, -0.002, 6.964], [-1.488, -7.78, 6.964], [-2.985, -5.187, 6.964], [-4.482, -2.595, 6.964], [-5.978, -0.002, 6.964], [1.506, -7.78, 6.964], [0.009, -5.187, 6.964], [-1.488, -2.595, 6.964], [-2.985, -0.002, 6.964], [-10.469, 2.59, 6.964], [-2.994, -6.913, 8.723], [-4.49, -4.321, 8.723], [-5.987, -1.728, 8.723], [-7.484, 0.864, 8.723], [0.0, -6.913, 8.723], [-1.497, -4.321, 8.723], [-2.994, -1.728, 8.723], [-4.49, 0.864, 8.723], [-7.484, -4.321, 8.723], [-8.98, -1.728, 8.723], [0.0, -1.728, 8.723], [1.497, -9.506, 8.723], [-5.987, -6.913, 8.723], [-4.49, -6.049, 8.723], [-5.987, -3.457, 8.723], [-7.484, -0.864, 8.723], [-8.981, 1.728, 8.723], [-1.497, -6.049, 8.723], [-2.994, -3.457, 8.723], [-4.49, -0.864, 8.723], [-2.994, -8.642, 8.723], [1.497, -6.049, 8.723], [0.0, -3.457, 8.723], [-1.497, -0.864, 8.723], [-0.0, -8.642, 8.723], [-7.484, -6.049, 8.723], [-4.498, -7.784, 10.347], [-6.003, -5.196, 10.326], [-7.502, -2.591, 10.325], [-8.989, -0.001, 10.347], [-1.502, -7.778, 10.348], [-2.998, -5.201, 10.325], [-4.497, -2.595, 10.292], [-5.996, 0.01, 10.326], [1.487, -7.781, 10.347], [-0.005, -5.19, 10.347], [-1.491, -2.6, 10.325], [-2.99, 0.005, 10.325], [-0.004, -0.003, 10.347], [-2.994, -6.925, 11.997], [-4.502, -4.34, 11.903], [-5.989, -1.723, 11.903], [-7.484, 0.863, 11.983], [0.001, -6.923, 11.979], [-1.491, -4.345, 11.96], [-2.979, -1.745, 11.902], [-4.48, 0.865, 11.96], [-7.498, -4.328, 11.959], [-8.98, -1.737, 11.995], [0.008, -1.743, 11.985], [1.498, -9.517, 11.995], [-5.995, -6.928, 11.985], [-4.5, -6.071, 11.96], [-6.002, -3.46, 11.902], [-7.489, -0.86, 11.958], [-8.981, 1.718, 11.979], [-1.497, -6.068, 11.984], [-2.992, -3.482, 11.902], [-4.478, -0.865, 11.9], [-2.992, -8.651, 11.996], [1.489, -6.054, 11.982], [-0.001, -3.468, 11.995], [-1.483, -0.876, 11.958], [0.007, -8.647, 11.981], [-7.486, -6.058, 11.995], [-4.496, -7.735, 13.716], [-6.008, -5.031, 13.637], [-7.355, -2.5, 13.636], [-8.928, -0.027, 13.714], [-1.477, -7.842, 13.716], [-3.14, -5.127, 13.635], [-4.49, -2.601, 13.4], [-5.825, -0.075, 13.641], [1.538, -7.748, 13.716], [-0.05, -5.175, 13.718], [-1.627, -2.7, 13.636], [-2.97, -0.178, 13.637], [-7.528, -7.82, 13.718], [-4.48, -2.612, 16.475], [-0.381, -2.188, 16.531], [-6.899, 0.734, 16.533], [-2.068, -5.945, 16.531], [-8.582, -3.026, 16.534], [0.195, -9.216, 16.528], [-6.169, -6.364, 16.535], [-6.615, -1.639, 20.153], [-2.553, -1.263, 20.138], [-8.966, 1.694, 20.191], [-4.26, -4.965, 20.151], [-0.198, -4.599, 20.176], [-1.917, -8.302, 20.173], [-8.322, -5.345, 20.164], [-8.751, -0.675, 23.689], [-4.688, -0.304, 23.689], [-0.626, 0.066, 23.689], [-6.399, -4.008, 23.689], [-2.336, -3.638, 23.689], [-4.047, -7.341, 23.689], [0.016, -6.971, 23.689], [-4.474, -2.65, 27.191], [-0.412, -2.28, 27.191], [-6.827, 0.683, 27.191], [-2.122, -5.983, 27.191], [-8.537, -3.02, 27.191], [0.23, -9.316, 27.191], [-6.185, -6.354, 27.191]]}, "structure_relaxed_by_DFT": {"cell_angstrom": [[-10.477, 2.592, 0.0], [2.994, -10.37, 0.0], [0.0, 0.0, 32.691]], "elements": ["B", "B", "B", "B", "B", "B", "B", "B", "B", "B", "B", "B", "B", "B", "B", "B", "B", "B", "B", "B", "B", "B", "B", "B", "B", "B", "Al", "Al", "Al", "Al", "Al", "Al", "Al", "Al", "Al", "Al", "Al", "Al", "Al", "B", "B", "B", "B", "B", "B", "B", "B", "B", "B", "B", "B", "B", "B", "B", "B", "B", "B", "B", "B", "B", "B", "B", "B", "B", "B", "Al", "Al", "Al", "Al", "Al", "Al", "Al", "Al", "Al", "Al", "Al", "Al", "Al", "B", "B", "B", "B", "B", "B", "B", "B", "B", "B", "B", "B", "B", "B", "B", "B", "B", "B", "B", "B", "B", "B", "B", "B", "B", "B", "Al", "Al", "Al", "Al", "Al", "Al", "Al", "Al", "Al", "Al", "Al", "Al", "Al", "Sr", "Sr", "Sr", "Sr", "Sr", "Sr", "Sr", "Sr", "Sr", "Sr", "Sr", "Sr", "Sr", "Sr", "Sr", "Sr", "Sr", "Sr", "Sr", "Sr", "Sr", "Sr", "Sr", "Sr", "Sr", "Sr", "Sr", "Sr"], "positions_angstrom": [[-2.985, -6.916, 5.5], [-4.482, -4.324, 5.5], [-5.979, -1.732, 5.5], [-7.476, 0.861, 5.5], [0.008, -6.916, 5.5], [-1.488, -4.324, 5.5], [-2.985, -1.732, 5.5], [-4.482, 0.861, 5.5], [-7.476, -4.324, 5.5], [-8.972, -1.732, 5.5], [0.008, -1.732, 5.5], [1.505, -9.509, 5.5], [-5.979, -6.916, 5.5], [-4.482, -6.052, 5.5], [-5.979, -3.46, 5.5], [-7.476, -0.868, 5.5], [-8.972, 1.725, 5.5], [-1.489, -6.052, 5.5], [-2.985, -3.46, 5.5], [-4.482, -0.868, 5.5], [-2.985, -8.645, 5.5], [1.505, -6.052, 5.5], [0.008, -3.46, 5.5], [-1.489, -0.868, 5.5], [0.008, -8.645, 5.5], [-7.476, -6.052, 5.5], [-4.482, -7.78, 6.964], [-5.978, -5.187, 6.964], [-7.475, -2.595, 6.964], [-8.972, -0.002, 6.964], [-1.488, -7.78, 6.964], [-2.985, -5.187, 6.964], [-4.482, -2.595, 6.964], [-5.978, -0.002, 6.964], [1.506, -7.78, 6.964], [0.009, -5.187, 6.964], [-1.488, -2.595, 6.964], [-2.985, -0.002, 6.964], [-10.469, 2.59, 6.964], [-2.994, -6.913, 8.723], [-4.49, -4.321, 8.723], [-5.987, -1.728, 8.723], [-7.484, 0.864, 8.723], [0.0, -6.913, 8.723], [-1.497, -4.321, 8.723], [-2.994, -1.728, 8.723], [-4.49, 0.864, 8.723], [-7.484, -4.321, 8.723], [-8.98, -1.728, 8.723], [0.0, -1.728, 8.723], [1.497, -9.506, 8.723], [-5.987, -6.913, 8.723], [-4.49, -6.049, 8.723], [-5.987, -3.457, 8.723], [-7.484, -0.864, 8.723], [-8.981, 1.728, 8.723], [-1.497, -6.049, 8.723], [-2.994, -3.457, 8.723], [-4.49, -0.864, 8.723], [-2.994, -8.642, 8.723], [1.497, -6.049, 8.723], [0.0, -3.457, 8.723], [-1.497, -0.864, 8.723], [0.0, -8.642, 8.723], [-7.484, -6.049, 8.723], [-4.494, -7.78, 10.34], [-5.997, -5.196, 10.314], [-7.499, -2.59, 10.314], [-8.982, 0.004, 10.34], [-1.494, -7.774, 10.341], [-2.99, -5.198, 10.314], [-4.491, -2.593, 10.276], [-5.993, 0.014, 10.313], [1.492, -7.776, 10.341], [-0.0, -5.189, 10.341], [-1.484, -2.595, 10.313], [-2.985, 0.011, 10.313], [0.003, -0.001, 10.34], [-2.994, -6.916, 11.986], [-4.494, -4.327, 11.907], [-5.99, -1.723, 11.907], [-7.486, 0.868, 11.993], [-0.0, -6.914, 11.997], [-1.493, -4.327, 11.958], [-2.986, -1.729, 11.906], [-4.488, 0.87, 11.957], [-7.491, -4.322, 11.958], [-8.983, -1.728, 11.985], [0.004, -1.73, 11.994], [1.499, -9.505, 11.985], [-5.99, -6.917, 11.996], [-4.493, -6.056, 11.959], [-5.994, -3.457, 11.907], [-7.488, -0.859, 11.957], [-8.981, 1.728, 11.996], [-1.495, -6.054, 11.997], [-2.99, -3.463, 11.906], [-4.487, -0.859, 11.906], [-2.993, -8.64, 11.986], [1.492, -6.049, 11.996], [0.002, -3.459, 11.986], [-1.49, -0.864, 11.957], [0.003, -8.638, 11.995], [-7.486, -6.051, 11.986], [-4.492, -7.734, 13.733], [-5.99, -5.09, 13.627], [-7.401, -2.542, 13.626], [-8.934, -0.021, 13.732], [-1.488, -7.83, 13.736], [-3.076, -5.14, 13.627], [-4.491, -2.593, 13.46], [-5.898, -0.048, 13.625], [1.536, -7.753, 13.736], [-0.041, -5.168, 13.738], [-1.579, -2.644, 13.625], [-2.99, -0.098, 13.625], [-7.522, -7.809, 13.733], [-4.477, -2.613, 16.485], [-0.367, -2.231, 16.533], [-6.869, 0.764, 16.533], [-2.096, -5.977, 16.536], [-8.59, -2.993, 16.536], [0.236, -9.228, 16.536], [-6.209, -6.361, 16.533], [-6.612, -1.641, 20.091], [-2.554, -1.273, 20.093], [-8.968, 1.692, 20.133], [-4.265, -4.971, 20.093], [-0.199, -4.604, 20.117], [-1.912, -8.306, 20.117], [-8.327, -5.346, 20.117], [-8.752, -0.666, 23.648], [-4.689, -0.296, 23.648], [-0.627, 0.074, 23.648], [-6.4, -4.0, 23.648], [-2.337, -3.629, 23.648], [-4.048, -7.333, 23.648], [0.015, -6.962, 23.648], [-4.476, -2.642, 27.15], [-0.413, -2.271, 27.15], [-6.828, 0.692, 27.15], [-2.124, -5.975, 27.15], [-8.538, -3.012, 27.15], [0.228, -9.308, 27.15], [-6.186, -6.345, 27.15]]}, "work_of_adhesion_is_capped": "The calculated work to part is larger than the metal's own work of cohesion, so the work of adhesion is the latter. The work to part is the interface's, and a margin of under about 0.1 J/m² doesn't settle which would break first.", "notes_on_the_results": {"warnings": ["To fit the cell, the film's area is reduced by over 5%. The metal's surface energy is that strained film's. The comparison with measurements used unstrained ones, so it doesn't test this one.", "The work to part, the contact angle and any cap on the work of adhesion are the strained film's too. A thick film or a drop would shed the strain, and its values would need a less strained cell.", "By PET-MAD's energies of known phases, these two would react, by 0.42 eV an atom. This is their contact before any new phase has grown."]}, "run_times": ["search of a film's placings with PET-MAD (145 atoms): 111 s on 16 vCPUs (Intel Xeon).", "r²SCAN+rVV10 relaxation of a slab, 5 runs (28 to 145 atoms): 17 to 215 s each on 16 vCPUs (AMD EPYC, Intel Xeon).", "r²SCAN+rVV10 relaxation of a metal's crystal and slab, 2 runs (8 atoms): 11 s each on 16 vCPUs (AMD EPYC)."]}